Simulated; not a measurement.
{"formula": "Gd2CuPo2O6(SO4)2", "space_group": "P-1", "property": "Bader charges", "method": {"name": "r²SCAN+U (U = 3 eV on Cu), with Bader's analysis of the density", "program": "our DFT code", "known_error": "In our tests on over 100 crystals, our DFT code's and VASP's mean charges of an element differed by 0.01 e in the median, and by about 0.3 e at most, in perchlorates, where our DFT code's match a calculation with all the electrons."}, "notes": ["Sites are numbered by element in the order of the structure's list, and are given only where an element's atoms differ by 0.05 e or more.", "A Bader charge is not an oxidation state: in a salt it's usually smaller, and in an alloy it also counts how the atoms share the space.", "Our own script averages the atoms' charges, and gives any maximum of the density on a bond between two like atoms of a non-metal or metalloid to those atoms.", "The values leave out spin–orbit coupling.", "The remaining notes are on the crystal's structure and ground state.", "Nearly all the compounds of Po from which the hull is built are copies of like elements' compounds, so a missing competing phase is likelier than usual.", "In our tests on ten oxides and oxychlorides of divalent Cu, the gap in r²SCAN with a U missed measured ones by 0.4 eV on average, and was from 1.0 too narrow to 0.4 too wide.", "r²SCAN+U can choose the wrong magnetic order, or give one to a crystal that really has none."], "structure": {"cell": {"a": 5.254, "b": 7.961, "c": 8.186, "alpha": 60.75, "beta": 73.92, "gamma": 84.12}, "sites": [["Gd", "2i", 0.0551, 0.2544, 0.5233], ["Cu", "1a", 0, 0, 0], ["Po", "2i", 0.5133, 0.7316, 0.1323], ["S", "2i", 0.2715, 0.7438, 0.7546], ["O", "2i", 0.1794, 0.5788, 0.7453], ["O", "2i", 0.1515, 0.7346, 0.9436], ["O", "2i", 0.1845, 0.9167, 0.5975], ["O", "2i", 0.2599, 0.9418, 0.148], ["O", "2i", 0.2503, 0.5579, 0.3828], ["O", "2i", 0.2553, 0.1852, 0.7594], ["O", "2i", 0.4377, 0.2587, 0.2771]], "relaxed_in": "r²SCAN+U (U = 3 eV on Cu)", "starting_structure": "a guess, made by putting other elements into another crystal's structure, with its cell estimated from like compounds, by learned potentials and a fit to DFT's volumes"}, "values": {"mean_charges_e": {"Gd": 2.28, "Cu": 1.22, "Po": 2.41, "S": 4.08, "O": -1.34}, "charges_of_unlike_sites_e": {"O1": -1.42, "O2": -1.42, "O3": -1.43, "O4": -1.21, "O5": -1.25, "O6": -1.21, "O7": -1.44}, "mean_basin_volumes_Å3": {"Gd": 14.5, "Cu": 9.0, "Po": 18.4, "S": 3.5, "O": 14.6}}, "ground_state": {"method": "r²SCAN+U", "program": "our DFT code", "energy_above_hull_meV_per_atom": 0, "magnetic_order": "antiferromagnetic"}, "run_times": {"this_property": ["Our DFT code, r²SCAN+U single point with Bader charges (42 atoms, 80 k-points, spin-polarised): 3.0 min on 16 vCPUs (Intel Xeon)."]}}